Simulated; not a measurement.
{"formula": "Sr3RhBi3", "space_group": "C2/m", "property": "electric field gradients and quadrupole couplings", "method": {"name": "r²SCAN+rVV10", "program": "dft", "known_error": "In our tests on 74 crystals, 83 quadrupole couplings of various elements lay typically 10% from the measured ones, and within 25% four times in five, though small ones can be far off."}, "notes": ["The gradients are for atoms at rest. Vzz is the tensor's principal value of largest size. A coupling is the size of eQVzz/h, for the isotope's tabulated quadrupole moment Q (Stone, IAEA, INDC(NDS)-0833, 2021, and for Bi arXiv:2503.19488). A site's number counts its element's sites in the structure's order. The gradients are calculated with harder PAW data than usual, which can change the gradients at elements other than Bi by about a tenth.", "Spin–orbit coupling is left out, which can move the gradients at and beside Bi. In our tests it moved some heavy elements' by next to nothing, and Bi's in Bi₂Se₃ by over half."], "caution": "Some of these results are doubtful; see the notes after them.", "values": {"sites": {"Sr1": {"Vzz_1e21_V_per_m2": -2.17, "asymmetry": 0.06, "isotope": "87Sr", "quadrupole_coupling_size_MHz": 16.0, "highest_NQR_line_MHz": 2.67}, "Sr2": {"Vzz_1e21_V_per_m2": 1.35, "asymmetry": 0.34, "isotope": "87Sr", "quadrupole_coupling_size_MHz": 9.93, "highest_NQR_line_MHz": 1.64}, "Sr3": {"Vzz_1e21_V_per_m2": 3.24, "asymmetry": 0.25, "isotope": "87Sr", "quadrupole_coupling_size_MHz": 23.9, "highest_NQR_line_MHz": 3.96}, "Rh": {"Vzz_1e21_V_per_m2": 3.12, "asymmetry": 0.74}, "Bi1": {"Vzz_1e21_V_per_m2": 42.0, "asymmetry": 0.38, "Vzz_axis": "at 78° to its shortest bond (to Rh)", "isotope": "209Bi", "quadrupole_coupling_size_MHz": 429, "highest_NQR_line_MHz": 70.6}, "Bi2": {"Vzz_1e21_V_per_m2": 16.3, "asymmetry": 0.1, "Vzz_axis": "towards a neighbouring Rh", "isotope": "209Bi", "quadrupole_coupling_size_MHz": 167, "highest_NQR_line_MHz": 27.8}, "Bi3": {"Vzz_1e21_V_per_m2": 96.1, "asymmetry": 0.02, "Vzz_axis": "towards a neighbouring Bi", "isotope": "209Bi", "quadrupole_coupling_size_MHz": 981, "highest_NQR_line_MHz": 163}}}, "structure": {"cell": {"a": 12.194, "b": 4.631, "c": 16.628, "beta": 107.7}, "sites": [["Sr", "4i", 0.0286, 0, 0.242], ["Sr", "4i", 0.1772, 0, 0.0811], ["Sr", "4i", 0.3823, 0, 0.3913], ["Rh", "4i", 0.3238, 0, 0.604], ["Bi", "4i", 0.1283, 0, 0.4595], ["Bi", "4i", 0.2506, 0, 0.7462], ["Bi", "4i", 0.446, 0, 0.0712]], "relaxed_in": "r²SCAN+rVV10", "starting_structure": "a calculated one from the Alexandria database"}, "ground_state": {"method": "r²SCAN+rVV10", "program": "dft", "energy_above_hull_meV_per_atom": 84, "magnetic_order": "none"}, "notes_on_the_results": {"notes": ["By Löwdin's projections, Bi1's p orbital along the axis of Vzz holds 1.03 electrons, and the two across it 1.17 each on average; Bi2's p orbital along the axis of Vzz holds 1.20 electrons, and the two across it 1.29 each on average; Bi3's p orbital along the axis of Vzz holds 0.93 electrons, and the two across it 1.37 each on average. These counts move charge from anions to cations, so they compare only between sites with like neighbours, and to about 0.03 electron. In our tests such counts followed large changes of a gradient, but not always those of about 10%.", "At Sr1, Sr2, Sr3 and Rh, a coarser mesh of k-points may change the gradient by up to a quarter, or by 0.04 × 10²¹ V/m² where it is small."]}, "run_times": {"this_property": ["r²SCAN+rVV10 single point with electric field gradients, 2 runs (14 atoms, 800 eV cutoff): 58 s (225 k-points) and 1.7 min (432 k-points) on 16 vCPUs (AMD EPYC).", "r²SCAN+rVV10 single point (14 atoms, 225 k-points): 24 s on 16 vCPUs (AMD EPYC).", "Together these used 50 vCPU-minutes."]}}